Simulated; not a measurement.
{"material": "amorphous Hf₅₃La₁₉Y₁₉Si₉ oxide", "family": "amorphous high-κ oxides", "design": {"base": "Hf", "second": "La", "second_percent": 19, "third": "Si", "third_percent": 9, "fourth": "Y", "fourth_percent": 19, "nitrogen": 0}, "nominal_atomic_percent": {"Hf": 18.86, "La": 6.76, "O": 64.41, "Si": 3.2, "Y": 6.76}, "method": "One cell of this glass, which learned potentials quenched from the melt and DFT then relaxed. One cell's values scatter about the glass's. Springs kept the hot anions from pairing. So fast a quench leaves more disorder than a real glass has, and the composition may really crystallise or unmix. VASP then calculated the cells in r²SCAN+rVV10 at one k-point, without spin. A learned potential proposes how the ions follow a strain or a field, and directions in which it slides are pinned. That can leave one cell's modulus a fifth too high. The moduli are Voigt's averages, an upper bound. Neighbours are counted within 1.32 times the cation's usual distance to its three nearest anions, and their means are over the cations. The mean bond length averages each kind of bond's median. The formation energy is from the elements' crystals and molecules, with no correction. The electrons' responses are plain r²SCAN's. The spectrum is of independent electrons on a finer mesh, with the empty bands raised by HSE06's shift. Tauc's line is fitted where α is 30,000 to 200,000 per cm, and no gap is given where it ends well below the cells' lowest transitions. The index is at 633 nm, from ε∞ in a finite field, with that spectrum's dispersion.", "check_against_measurements": {"summary": "Against measurements on dense films and bulk glasses of oxides and oxynitrides, this method's mean error, and its root-mean-square error in a change, were: density 1% low and 5% (45 cases); Young's modulus 18% low and 21% (29 cases); index 1% high and 3% (34 cases); dielectric constant κ 3% low and 37% (76 cases); Tauc gap 13% low and 23% (31 cases, and 1 with no value). Over amorphous materials of all sorts, they were 1% high and 2% for 50 bond lengths, and 1% high and 13% for 53 coordination numbers. No formation energy or thermal conductivity was compared.", "properties": {"density": {"bar": "met", "least_change_taken_as_resolved": "12%"}, "Young's modulus": {"bar": "missed, with an error in a change of 21% (23% among films), against a bar of 11% and 64% for predicting no change", "least_change_taken_as_resolved": "26%"}, "refractive index": {"bar": "missed, with an error in a change of 4.1% among films, against a bar of 3.5% and 19% for predicting no change", "least_change_taken_as_resolved": "7%"}, "dielectric constant κ": {"bar": "missed, with an error in a change of 37% (45% among films), against a bar of 15% and 90% for predicting no change", "least_change_taken_as_resolved": "57%"}, "Tauc gap": {"bar": "missed, with an error in a change of 23%, against a bar of 9% and 39% for predicting no change", "least_change_taken_as_resolved": "26%"}, "mean bond length": {"bar": "missed, with an error in a change of 2.7% among films, against a bar of 2% and 22% for predicting no change", "least_change_taken_as_resolved": "4%"}, "mean coordination number": {"bar": "missed, with an error in a change of 13% (15% among films), against a bar of 10% and 69% for predicting no change", "least_change_taken_as_resolved": "17%"}}}, "atoms_in_the_cell": {"Hf": 19, "La": 7, "O": 65, "Si": 3, "Y": 7}, "density_g_per_cm3": 7.583, "youngs_modulus_gpa": 123.505, "mean_coordination": 6.417, "mean_bond_length_angstrom": 2.225, "formation_energy_ev_per_atom": -3.728, "static_dielectric_constant": 19.867, "refractive_index": 2.035, "tauc_gap_ev": 5.6, "bulk_modulus_gpa": 120.727, "shear_modulus_gpa": 46.448, "electronic_dielectric_constant": 4.03, "hse06_gap_between_levels_at_gamma_ev": 5.534, "failures": [], "structure_from_the_learned_potential": {"cubic_cell_side_angstrom": 11.09, "positions_angstrom": {"Hf": [[7.17, 0.666, 2.877], [9.656, 3.128, 4.747], [5.023, 7.849, 7.095], [3.661, 2.91, 7.421], [6.299, 3.58, 3.683], [6.96, 5.594, 9.75], [8.814, 10.936, 5.537], [8.674, 6.698, 4.897], [8.267, 8.355, 7.669], [6.749, 6.493, 1.571], [8.778, 2.503, 8.227], [9.199, 0.267, 10.623], [6.761, 4.57, 6.771], [6.695, 8.948, 10.393], [1.007, 1.306, 9.598], [3.125, 5.64, 4.874], [0.868, 9.506, 0.353], [9.746, 7.132, 11.021], [9.371, 8.783, 2.509]], "La": [[1.713, 9.024, 4.275], [0.973, 8.352, 7.85], [3.47, 5.83, 9.766], [5.436, 2.374, 10.523], [3.755, 10.507, 8.647], [0.661, 4.961, 2.291], [0.3, 5.138, 6.647]], "O": [[0.379, 7.884, 10.187], [5.835, 7.093, 10.667], [5.855, 4.585, 11.067], [3.397, 1.665, 5.778], [9.911, 8.163, 4.346], [8.257, 5.559, 0.219], [7.149, 7.923, 6.028], [10.1, 4.053, 8.731], [0.037, 0.507, 0.217], [6.275, 10.11, 2.231], [2.19, 10.92, 1.232], [2.688, 8.355, 1.004], [0.878, 3.154, 10.317], [6.915, 10.644, 4.841], [3.42, 7.916, 8.321], [10.276, 7.024, 1.855], [9.891, 9.37, 0.403], [7.889, 8.093, 0.864], [1.647, 6.96, 5.831], [1.514, 10.271, 9.553], [6.633, 2.435, 1.826], [8.603, 3.701, 6.519], [4.157, 1.371, 1.621], [7.964, 1.079, 6.92], [4.077, 3.766, 9.186], [10.758, 5.271, 11.06], [7.112, 5.181, 4.933], [9.525, 9.676, 6.905], [4.793, 9.773, 6.508], [4.932, 1.328, 8.211], [4.86, 7.204, 2.118], [1.541, 10.003, 6.508], [9.995, 5.168, 4.527], [0.082, 3.002, 6.098], [10.265, 1.044, 4.882], [10.153, 3.073, 2.683], [1.669, 0.661, 3.924], [8.088, 2.005, 10.161], [7.232, 3.872, 8.684], [2.833, 5.714, 0.909], [2.047, 1.72, 7.965], [7.335, 4.798, 2.441], [3.832, 9.467, 3.61], [8.906, 10.583, 3.393], [2.984, 4.635, 6.635], [4.585, 7.058, 5.307], [2.416, 6.818, 3.193], [0.244, 9.624, 2.428], [4.46, 4.341, 3.817], [8.388, 7.219, 9.368], [8.18, 10.015, 9.56], [5.516, 3.199, 6.306], [10.195, 1.111, 8.88], [5.894, 6.044, 7.935], [7.907, 2.26, 4.211], [8.686, 0.938, 1.362], [5.155, 10.17, 10.602], [1.757, 2.405, 1.788], [1.822, 4.243, 4.11], [1.22, 5.439, 8.899], [2.947, 1.455, 10.467], [9.409, 6.827, 6.835], [6.329, 8.719, 8.427], [7.544, 7.506, 3.263], [5.453, 1.642, 3.939]], "Si": [[0.199, 4.486, 9.754], [2.676, 1.367, 0.969], [3.241, 7.009, 1.793]], "Y": [[1.204, 1.043, 5.985], [5.796, 8.756, 4.181], [11.05, 0.85, 2.576], [4.199, 10.055, 1.587], [3.253, 2.331, 3.668], [8.461, 3.341, 1.125], [5.63, 0.858, 6.047]]}}, "structure_relaxed_by_dft": {"cubic_cell_side_angstrom": 11.019, "positions_angstrom": {"Hf": [[7.163, 0.709, 2.7], [9.583, 3.07, 4.735], [5.01, 7.801, 7.139], [3.687, 2.849, 7.348], [6.235, 3.556, 3.694], [6.896, 5.572, 9.706], [8.854, 10.55, 5.334], [8.624, 6.718, 4.959], [8.224, 8.37, 7.783], [6.698, 6.423, 1.578], [8.638, 2.343, 8.115], [9.134, 0.247, 10.547], [6.691, 4.538, 6.753], [6.565, 9.017, 10.507], [0.981, 1.258, 9.518], [3.084, 5.613, 4.901], [0.891, 9.43, 0.372], [9.673, 7.062, 10.997], [9.272, 8.737, 2.468]], "La": [[1.842, 9.052, 4.235], [0.817, 8.33, 7.777], [3.394, 5.788, 9.649], [5.42, 2.354, 10.46], [3.665, 10.466, 8.464], [0.7, 4.936, 2.314], [0.284, 5.084, 6.643]], "O": [[0.393, 7.795, 10.179], [5.825, 7.123, 10.661], [5.78, 4.641, 0.038], [3.382, 1.622, 5.718], [9.565, 8.53, 4.522], [8.171, 5.524, 0.269], [7.137, 7.924, 6.093], [9.945, 3.924, 8.712], [0.052, 0.463, 0.211], [6.468, 10.228, 1.507], [2.175, 10.884, 1.249], [2.699, 8.352, 1.052], [0.807, 3.068, 10.306], [6.921, 10.485, 4.561], [3.36, 7.868, 8.261], [10.206, 6.964, 1.955], [9.829, 9.309, 0.432], [7.883, 7.996, 0.889], [1.594, 6.92, 5.784], [1.467, 10.181, 9.47], [6.586, 2.491, 1.754], [8.469, 3.596, 6.456], [4.14, 1.409, 1.574], [7.943, 0.884, 6.744], [4.059, 3.725, 9.119], [10.603, 5.158, 0.041], [7.06, 5.277, 4.975], [9.581, 9.607, 7.021], [4.846, 9.686, 6.406], [4.969, 1.341, 8.078], [4.857, 7.21, 2.168], [1.618, 9.946, 6.475], [9.9, 5.157, 4.576], [0.015, 2.918, 6.131], [10.175, 0.937, 4.844], [10.152, 3.107, 2.722], [1.662, 0.624, 3.895], [7.849, 1.775, 9.947], [7.166, 3.839, 8.656], [2.841, 5.708, 0.905], [2.061, 1.691, 7.904], [7.329, 4.786, 2.52], [3.97, 9.537, 3.563], [8.91, 10.626, 3.141], [3.001, 4.639, 6.671], [4.561, 6.995, 5.335], [2.43, 6.79, 3.204], [0.273, 9.506, 2.448], [4.407, 4.348, 3.782], [8.432, 7.046, 9.304], [8.142, 9.841, 9.54], [5.52, 3.167, 6.112], [10.094, 1.046, 8.824], [5.789, 5.989, 7.938], [7.862, 2.263, 4.082], [8.754, 1.161, 1.29], [4.89, 10.1, 10.409], [1.751, 2.443, 1.796], [1.779, 4.198, 4.19], [1.127, 5.354, 8.898], [2.898, 1.457, 10.375], [9.437, 6.841, 6.834], [6.274, 8.651, 8.492], [7.515, 7.491, 3.268], [5.431, 1.599, 3.834]], "Si": [[0.105, 4.383, 9.731], [2.645, 1.406, 0.947], [3.252, 6.991, 1.8]], "Y": [[1.174, 1.023, 5.949], [5.747, 8.563, 4.245], [10.955, 0.836, 2.533], [4.21, 10.086, 1.522], [3.23, 2.31, 3.646], [8.477, 3.428, 1.184], [5.711, 0.786, 5.924]]}}, "run_times": ["melt and quench on the learned potential PET-MAD-S 1.6 (with VASP's single points, to correct its pressure), 6 runs (99 to 101 atoms): 6,618 to 9,684 s each on 4 vCPUs (AMD EPYC).", "r²SCAN+rVV10 relaxation in VASP, 6 runs (99 to 101 atoms): 591 to 2,462 s each on 16 vCPUs (AMD EPYC).", "r²SCAN response to a field in VASP, 4 runs (99 to 101 atoms): 1,670 to 2,593 s each on 16 vCPUs (AMD EPYC, Intel Xeon).", "r²SCAN+rVV10 force constants in VASP, 4 runs (99 to 101 atoms): 773 to 1,478 s each on 16 vCPUs (AMD EPYC, Intel Xeon).", "r²SCAN+rVV10 elastic constants in VASP, with no result: 1,871 s on 16 vCPUs (Intel Xeon).", "HSE06 levels in VASP, 4 runs (99 to 101 atoms): 230 to 566 s each on 16 vCPUs (AMD EPYC, Intel Xeon).", "r²SCAN optical spectrum in VASP, 4 runs (99 to 101 atoms): 809 to 1,295 s each on 16 vCPUs (AMD EPYC).", "r²SCAN+rVV10 elastic constants in VASP, 5 runs (99 to 101 atoms): 1,242 to 2,901 s each on 16 vCPUs (AMD EPYC, Intel Xeon)."]}